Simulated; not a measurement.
{"formula": "Cs3KBi2O5", "space_group": "Cm", "property": "relaxed structure and formation energy", "method": {"name": "r²SCAN+rVV10", "program": "dft"}, "notes": ["A learned potential took the relaxation's first steps, and DFT finished it. No distortion of lower symmetry was looked for, except any that an order of spins or orbitals brings, so the crystal may be unstable against one.", "The values with spin–orbit coupling rest on a further run, with no atom moved. All the others leave it out. In our tests on four compounds of Pb, formation energies lay 0.12 eV per atom below measured enthalpies on average without the coupling, and 0.03 below with it.", "The hull is built from a list of measured and predicted phases of these elements, in the same method. Most of those were relaxed by a learned potential and then loosely by DFT, which in a few left the potential's cell as it was.", "Without spin–orbit coupling, which lowers free atoms of Tl, Pb, Bi and Po, the cohesive energy is too high.", "A label such as Cs1 counts that element's sites, in the structure's order.", "The formation energy is relative to bcc Cs, bcc K, rhombohedral Bi and O₂ molecules.", "Our list of phases has no other structure of this formula, so none was compared.", "Without spin–orbit coupling, a wide gap in r²SCAN+rVV10 of an oxide of Bi is typically within about 10% of the measured edge of absorption."], "structure": {"cell": {"a": 10.547, "b": 6.718, "c": 8.143, "beta": 96.35}, "sites": [["Cs", "2a", 0, 0, 0], ["Cs", "2a", 0.332, 0, 0.2838], ["Cs", "2a", 0.658, 0, 0.6483], ["K", "2a", 0.6673, 0, 0.1453], ["Bi", "2a", 0.0043, 0, 0.4529], ["Bi", "2a", 0.3017, 0, 0.8061], ["O", "2a", 0.1128, 0, 0.6856], ["O", "4b", 0.0878, 0.2307, 0.3466], ["O", "4b", 0.2713, 0.2285, 0.9582]], "relaxed_in": "r²SCAN+rVV10", "before_relaxation": {"source": "a calculated one from the Open Quantum Materials Database", "space_group": "Cm", "cell": {"a": 10.54, "b": 6.752, "c": 8.113, "beta": 96.07}, "sites": [["Cs", "2a", 0, 0, 0], ["Cs", "2a", 0.3271, 0, 0.2929], ["Cs", "2a", 0.6583, 0, 0.6505], ["K", "2a", 0.6639, 0, 0.1471], ["Bi", "2a", 0.0003, 0, 0.4583], ["Bi", "2a", 0.3081, 0, 0.8157], ["O", "2a", 0.1208, 0, 0.6847], ["O", "4b", 0.0768, 0.234, 0.3441], ["O", "4b", 0.2724, 0.2313, 0.965]]}}, "values": {"formation_energy_eV_per_atom": -1.495, "energy_above_hull_meV_per_atom": 50, "cohesive_energy_eV_per_atom": 3.55, "band_gap_eV": 3.0, "gap_is_direct": true, "least_direct_gap_eV": 3.0, "density_g_per_cm3": 5.42, "volume_Å3_per_atom": 26.07, "magnetic_order": "none", "formation_energy_with_spin_orbit_eV_per_atom": -1.442, "band_gap_with_spin_orbit_eV": 2.91, "least_direct_gap_with_spin_orbit_eV": 2.92, "dimensions_of_bonding": 3, "is_polar": true, "nearest_neighbours_Å": {"Bi–O": 2.02, "K–O": 2.64, "Cs–O": 2.94}, "neighbours": {"Cs1": "7 O at 2.94 to 3.30 Å", "Cs2": "6 O (2 at 3.07, 2 at 3.10 and 2 at 3.24 Å)", "Cs3": "6 O (2 at 3.07, 2 at 3.23 and 2 at 3.41 Å)", "K": "4 O (2 at 2.64 and 2 at 2.69 Å) [KO₄ square, angles 85 to 94°]", "Bi1 and Bi2": "3 O at 2.02 to 2.12 Å [BiO₃ trigonal pyramid]", "O1": "2 Bi at 2.10 and 2.12 Å (144° apart) and 3 Cs (1 at 2.94 and 2 at 3.41 Å)", "O2 and O3": "1 Bi at 2.02 Å, 1 K at 2.64 to 2.69 Å and 4 Cs at 3.01 to 3.30 Å"}, "shortest_distances_of_other_pairs_Å": {"Cs–Bi": 3.68, "Cs–K": 3.83, "Cs–Cs": 3.98}, "lowest_mixture_of_other_formulas": [{"formula": "Cs3BiO3", "space_group": "P2_13", "share_of_atoms": 0.636, "formation_energy_eV_per_atom": -1.546, "structure_is_from": "the Materials Project"}, {"formula": "KBiO2", "space_group": "C2/c", "share_of_atoms": 0.364, "formation_energy_eV_per_atom": -1.543, "structure_is_from": "the Materials Project"}], "energy_above_that_mixture_meV_per_atom": 50}, "notes_on_the_results": {"notes": ["Through its 3 O, each Bi shares a corner with 1 Bi (Bi–O–Bi 144°). That count leaves out Cs and K.", "No moments survive from a start with parallel spins.", "The band gap is direct, at Γ. The conduction bands are as low at a point near k = (0.16, 0, −0.34), to within 0.01 eV. Here k is in the reciprocal axes of the conventional cell."], "on_the_method": {"known_error": "On compounds with a large volume per atom in our tests, it missed measured formation enthalpies by 0.06 eV per atom and volumes by 1.7% on average. Its competing phases and elements may have used any of our builds. Put on one zero, their energies agreed within 0.13 meV per atom in nine of ten, but about one magnetic run in fifty ended in another state."}}, "run_times": {"relaxation_and_ground_state": ["The learned potential PET-MAD, first guess at the structure, which DFT may not use (11 atoms): 12 s on 4 vCPUs (AMD EPYC).", "r²SCAN+rVV10 single point, 2 runs (11 atoms): 11 s (24 k-points) and 31 s (36 k-points, spin-polarised) on 4 vCPUs (Intel Xeon).", "r²SCAN+rVV10 single point (11 atoms, 144 k-points): 12 s on 16 vCPUs (Intel Xeon).", "r²SCAN+rVV10 relaxation (11 atoms, 36 k-points, 7 steps): 14 s on 16 vCPUs (Intel Xeon).", "r²SCAN+rVV10 single point with band energies (11 atoms, 36 k-points, bands at 77 k-points): 10 s on 16 vCPUs (Intel Xeon).", "r²SCAN+rVV10 single point with band energies, 2 runs (11 atoms, 36 k-points): 16 s (bands at 10 k-points) and 19 s (bands at 15 k-points) on 4 vCPUs (Intel Xeon).", "r²SCAN+rVV10+SOC single point with band energies (11 atoms, 24 k-points, bands at 12 k-points): 13 s on 16 vCPUs (Intel Xeon).", "Together these used 19 vCPU-minutes."]}}